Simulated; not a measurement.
{"formula": "TiCrC", "space_group": "P-62m", "property": "optical response and colour of a metal", "method": {"name": "r²SCAN", "program": "dft", "known_error": "In our tests on 21 metals, its reflectance near 633 nm missed the measured one by 4 percentage points in the median, but by 19 to 28 in copper, TiN and AuAl₂, and in an earlier test by 38 in VN."}, "notes": ["The spectrum is that of independent particles, without local fields or spin–orbit coupling. The free electrons' damping isn't calculated, but taken as 0.1 eV. The transitions between bands are smeared by 0.1 eV, and their lifetimes, which would smooth peaks and dips, are left out.", "A reflectance is a flat surface's at normal incidence, and the colour is that of its mirror reflection in daylight. They and ε are means over polarisations. The film is free-standing and has that mean ε, and the sunlight is AM1.5G. The sphere is far smaller than the wavelength, and a value for a range is a mean over photon energy. The dip is the lowest clear local minimum from 390 to 750 nm, and its place is only rough.", "These are the figures of the magnetic order that is given, and can change much with that order. The plasma energy and colour can be far off if the moments are false.", "The lowest plasmon is taken as the first energy at which ε₁ rises through zero with an ε₂ under 2, or under 5 if that zero is sharp. The strongest peak of energy loss can lie far higher. Over 8 eV ε₁ often grazes zero, so the plasmon can be many eV wide, and another zero could have counted. Its energy hasn't been tested against measurement.", "The remaining notes are on the crystal's structure and ground state.", "r²SCAN can give a metal moments that are too large, or that the real one lacks, and can choose the wrong order."], "values": {"unscreened_plasma_energy_of_free_electrons_eV": 2.08, "least_unscreened_plasma_energy_over_polarisations_eV": 2.01, "polarisation_of_plasmon_and_onset": "none, as they are those of the mean ε", "lowest_plasmon_eV": 12.87, "interband_onset_eV": null, "reflectance_percent": {"450 nm": 52, "550 nm": 56, "633 nm": 56, "650 nm": 57}, "permittivity_at_633_nm": {"ε1": 12, "ε2": 31}, "dip_in_reflectance": {"wavelength_nm": 420, "reflectance_percent": 49}, "interband_ε2": {"0.5 eV": 27, "0.75 eV": 23, "1 eV": 23, "1.25 eV": 27, "1.5 eV": 28, "2 eV": 30, "3 eV": 20, "5 eV": 11}, "colour_CIELAB": {"L*": 79, "a*": 0, "b*": 4, "C*": 4}, "sunlight_absorbed_by_an_opaque_piece_percent": 45, "daylight_through_a_10_nm_film_percent": 15, "width_of_hyperbolic_range_eV": 0.0, "absorption_of_a_small_sphere_in_water_um2_per_um3": {"400 to 700 nm": 9.4, "700 to 1350 nm": 2.7}, "mean_interband_ε2_from_800_to_2500_nm": 25}, "structure": {"cell": {"a": 5.886, "c": 3.047}, "sites": [["Ti", "3f", 0.4095, 0, 0], ["Cr", "3g", 0.7516, 0, 0.5], ["C", "1a", 0, 0, 0], ["C", "2d", "1/3", "2/3", 0.5]], "relaxed_in": "r²SCAN", "starting_structure": "a guess, made by putting other elements into a known structure and scaling its cell"}, "ground_state": {"method": "r²SCAN", "program": "dft", "energy_above_hull_meV_per_atom": 300, "magnetic_order": "ferromagnetic"}, "notes_on_the_results": {"notes": ["The free electrons' plasma energy is 2.08 eV (2.0 across c and 2.2 along c). The mean ε₁ first rises through zero at 0.32 eV, but with an ε₂ of 53 that is too damped to count as a plasmon. The lowest zero that is sharp, or has little loss, is the plasmon at 12.87 eV.", "Up to 8 eV, the mean ε₂ of the transitions between bands has a local peak of 32 at 1.8 eV. It is already over 1 at 0.3 eV, the lowest energy that is looked at, so no onset is given. A clear window, in which it stays under 1 just above the plasmon, is looked for only where the plasmon lies under 5 eV.", "The absorption of a small sphere of it in water has no strong, clear peak between 0.5 and 5 eV, but rises to 50 μm² per μm³ by 5 eV. The sphere's plasmon needs ε₁ near −3.5 and a small ε₂.", "From 3.36 eV to 3.88 eV, ε₁ is negative for one polarisation and positive for another, and that is the widest of several such stretches. But to count as hyperbolic it has to be larger in size than ε₂ in both, and no such range is 0.05 eV wide. Within that stretch it comes nearest at 3.52 eV, where ε is 3.0 + 20i across c and −1.6 + 20i along c."]}, "run_times": {"this_property": ["r²SCAN single point with independent-particle optics (9 atoms, 1,296 k-points, 62 empty bands, spin-polarised): 44 min on 4 vCPUs (AMD EPYC)."]}}